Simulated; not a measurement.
{"formula": "Cd(BH4)2", "space_group": "P4_2nm", "property": "relaxed structure and formation energy", "method": {"name": "r²SCAN", "program": "dft", "known_error": "On compounds other than oxides and halides in our tests, it missed measured formation enthalpies by 0.06 eV per atom and volumes by 1.6% on average. Its competing phases and elements may have used any of our builds. Put on one zero, their energies agreed within 0.13 meV per atom in nine of ten, but about one magnetic run in fifty ended in another state."}, "notes": ["The hull is built from a list of measured and predicted phases of these elements, in the same method. Most of those were relaxed by a learned potential and then loosely by DFT, which in a few left the potential's cell as it was.", "The formation energy leaves out zero-point energy, which matters with so much hydrogen.", "A label such as H1 counts that element's sites, in the structure's order.", "Through its 8 H, Cd shares edges with 4 B. Through its 4 H, B shares edges with 2 Cd.", "The formation energy is relative to hcp Cd, α-rhombohedral B and H₂ molecules.", "Our list of phases has no other structure of this formula, so none was compared.", "The gap in r²SCAN is typically 20 to 30% too narrow, by our tests."], "structure": {"cell": {"a": 6.014, "c": 5.771}, "sites": [["Cd", "2a", 0, 0, 0], ["B", "4c", 0.2291, 0.2291, 0.2683], ["H", "4c", 0.2042, 0.2042, 0.4733], ["H", "4c", 0.3669, 0.3669, 0.2016], ["H", "8d", 0.054, 0.3017, 0.1892]], "relaxed_in": "r²SCAN", "before_relaxation": {"source": "a calculated one from the Materials Project", "space_group": "P4_2nm", "cell": {"a": 5.865, "c": 6.172}, "sites": [["Cd", "2a", 0, 0, 0], ["B", "4c", 0.2359, 0.2359, 0.2615], ["H", "4c", 0.2222, 0.2222, 0.4574], ["H", "4c", 0.3721, 0.3721, 0.1822], ["H", "8d", 0.0456, 0.3022, 0.2048]]}}, "values": {"formation_energy_eV_per_atom": -0.033, "energy_above_hull_meV_per_atom": 34, "cohesive_energy_eV_per_atom": 2.95, "band_gap_eV": 4.3, "gap_is_direct": true, "least_direct_gap_eV": 4.3, "density_g_per_cm3": 2.26, "volume_Å3_per_atom": 9.49, "magnetic_order": "none", "dimensions_of_bonding": 3, "is_polar": true, "nearest_neighbours_Å": {"B–H": 1.2, "Cd–H": 2.06}, "neighbours": {"Cd": "8 H (2 at 2.06, 4 at 2.14 and 2 at 2.52 Å)", "B": "4 H (1 at 1.20 and 3 at 1.23 Å)", "H1": "1 B at 1.20 Å and 1 Cd at 2.52 Å", "H2": "1 B at 1.23 Å and 1 Cd at 2.06 Å", "H3": "1 B at 1.23 Å and 1 Cd at 2.14 Å"}, "shortest_distances_of_other_pairs_Å": {"Cd–B": 2.49}, "lowest_mixture_of_other_formulas": [{"formula": "H2", "share_of_atoms": 0.545}, {"formula": "CdB12H12", "space_group": "Cc", "share_of_atoms": 0.379, "formation_energy_eV_per_atom": -0.178, "structure_is_by_analogy": true}, {"formula": "Cd", "share_of_atoms": 0.076}], "energy_above_that_mixture_meV_per_atom": 34}, "notes_on_the_results": {"notes": ["DFT reaches this structure both by itself and after a learned potential has taken the relaxation's first steps. No distortion of lower symmetry was looked for, except any that an order of spins or orbitals brings, so the crystal may be unstable against one.", "No moments survive from a start with parallel spins.", "The band gap is direct, at Γ."]}, "run_times": {"relaxation_and_ground_state": ["r²SCAN single point, 3 runs (22 atoms): from 12 s to 16 s (both of those: 48 k-points, spin-polarised) on 4 vCPUs (AMD EPYC), summing to 42 s.", "r²SCAN relaxation, 2 runs (22 atoms, 6 steps): 14 s (36 k-points) and 15 s (48 k-points) on 4 vCPUs (AMD EPYC).", "r²SCAN single point with band energies (22 atoms, 48 k-points, bands at 54 k-points): 8 s on 16 vCPUs (AMD EPYC).", "r²SCAN single point with band energies (22 atoms, 48 k-points, bands at 3 k-points): 8 s on 4 vCPUs (AMD EPYC).", "Together these used 7.4 vCPU-minutes."]}}